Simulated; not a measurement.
{"formula": "AlAs", "crystal": "AlAs", "space_group": "F-43m", "property": "how much a point defect lowers the lattice thermal conductivity", "of": {"defect": "Li on Al's site", "site": "4a (0, 0, 0)", "charge": -2, "unpaired_electrons": 0, "guest's_distance_from_that_site_in_r²SCAN_Å": 0.01, "masses_amu": {"Li": 6.9, "Al": 27.0}, "1e20_per_cm3_as_percent_of_the_atoms": 0.23}, "series": ["Defects on Al's site in AlAs, at a charge of −2, as scatterers of heat", "Li on Al's site in AlAs, at each charge, as a scatterer of heat", "Li on Al's site in different crystals, at a charge of −2, as a scatterer of heat"], "method": {"programs": "VASP 6.6.1 for the forces, phono3py 4.13 for three-phonon scattering and the Boltzmann equation, FourPhonon 1.3 for four-phonon scattering, and our own scripts for the sum over the three lowest branches, isotope scattering (by Tamura's formula), relaxations, force constants and T-matrix", "steps": ["The defect's spin and starting structure were taken from a separate search of ours in VASP, among several structures. By that search's energies in r²SCAN, set against HSE06's band edges, this is its stable charge for Fermi levels from 0.99 to 2.09 eV above the valence-band top, in a gap of 2.09 eV.", "It was relaxed in r²SCAN in supercells of 64 and 216 sites, and from r²SCAN's structure in HSE06 and in PBEsol in 64, each at that method's own lattice constants, in a uniform background charge. Since one k-point can distort a defect in the small supercell, r²SCAN relaxed it there with 4 symmetric ones, and the force that one alone then leaves was taken out of the other two methods' relaxations. Its distances and stretching constants are given for the large supercell in r²SCAN, and for the small one in the other two.", "In each of those, force constants were calculated for the guest and its first neighbours, and for any far-moved or spin-bearing atoms and their neighbours, by moves of ±0.02 Å, with symmetry used for equivalent atoms. In r²SCAN's small supercell that was done for the nearest 17 atoms, out to about the second neighbours, and every method takes the outer ones' part from there. HSE06 and PBEsol take the change from the small supercell to the large one from r²SCAN. Further out, to about 11 Å, the change in the force constants comes from the defect's strain and the pure crystal's third-order constants.", "Each phonon's rate of scattering is the T-matrix's, which holds to all orders for one defect in an endless crystal (after Mingo and others, 2010). It's averaged over the defect's orientations, multiplied by the concentration, and added to the phonon's other rates. A rate that is given for a frequency is a weighted mean over the phonons within about 12% of it, each scaled to it as the fourth power (or within about 20% and as the square, for the pure crystal's). So near a sharp resonance it can be far from the rate at that very frequency. Mass and bonds interfere, so their separate parts don't add up to the whole. A resonance here is a frequency at which one scattering channel's phase shift rises through an odd multiple of π/2, where that channel scatters as strongly as it can. It may be sharp or very broad, and is counted only if the shift goes on by at least 0.1π before it falls back. The shifts are found with the crystal's spectrum smoothed over about 0.2% of its highest frequency, so a resonance that needs a sharper feature of that spectrum, such as a flat band's edge, isn't counted. In 200 tests on coarser grids of frequencies and wavevectors, 96% gave the same result within 3%. In the others the lowest resonance moved by up to 60%, or was found on only one grid.", "The pure crystal was relaxed in each method, at 0 K and with no thermal expansion. HSE06's was relaxed in r²SCAN with the hybrid's change in the forces and stress added, as found in a supercell of 64 atoms.", "Its harmonic force constants come from moving each atom by ±0.02 Å, in r²SCAN in a supercell of 216 atoms. HSE06's and PBEsol's are those, plus the method's own difference from r²SCAN in 64 atoms. Each supercell has one k-point, away from Γ, and a cutoff of 420 eV. The dipoles' long-range part has VASP's Born charges in PBEsol, and the electronic permittivity in r²SCAN from our DFT code. It's multiplied by 0.99 in HSE06 and 0.89 in PBEsol, as fitted to their distant force constants.", "Its third- and fourth-order constants were fitted to the forces in small, randomly shaken supercells, in r²SCAN and in PBEsol. HSE06 has no fit of its own. It takes r²SCAN's, with the third order multiplied by 1.01, the ratio of the two methods' cubic forces in one shaken supercell.", "The conductivity is the lattice's alone, with three-phonon, four-phonon and natural isotope scattering, and is a mean over directions unless one is named. Relaxation times were summed over a mesh of 29,791 wavevectors, except in the three lowest branches, which our own script summed over 6,000 distinct ones that crowd towards Γ. There the three- and four-phonon rates are interpolated, with the three-phonon ones near Γ calculated on meshes two and four times as fine. For longer waves than were calculated, both are taken to fall as the square of the frequency. What the full solution of the Boltzmann equation adds to the relaxation times' result was taken from a mesh of 9,261 wavevectors, and the tunnelling between branches was added."], "known_error": "This method missed our pass mark against measurements at 300 K. For 11 impurities that give few free carriers, r²SCAN's added thermal resistivity is typically off by a factor of 1.6, either way, where the mark was 1.5. The worst three are off by 2.5 to 3, and the conductivity itself typically by 22%. Of 21 pairs of their samples that differ clearly, 15 are in the right order. A twelfth impurity gave no result. It's much worse for dopants that give free carriers. For five in Si, 3C-SiC and GaN, the measured added resistivity is typically four times r²SCAN's, and can be far more, probably because the carriers' own scattering is left out. So these values aren't those of a crystal with that many free carriers. The change in the force constants is cut off beyond the nearest atoms, in every method alike. Against r²SCAN's own forces for a frozen sound wave, on ten dopants, that put the bonds' part of the scattering off by about 10% in the middle of the acoustic band, and by a typical factor of 1.5 (2.7 at worst) at the lowest frequencies tested, either way. Against published calculations of 12 defects, r²SCAN's added resistivity is within 40% for nine. For three shallow dopants it's about two to four times smaller than theirs, which we haven't explained."}, "results": {"r²SCAN": {"mean_conductivity_at_300_K_without_free_carriers_W_per_m_K": {"pure": 99.9, "1e17 per cm³": 99.7, "1e18 per cm³": 97.2, "1e19 per cm³": 79.7, "1e20 per cm³": 39.5, "1e21 per cm³": 14.6}, "defects_per_cm3_that_lower_it_by": {"a tenth": 4.1e+18, "half": 5.4e+19}, "with_1e20_defects_per_cm3": {"fall_at_300_K_percent": 61, "added_thermal_resistivity_at_300_K_m_K_per_kW": 15, "conductivity_at_300_K_with_part_of_the_scattering_W_per_m_K": {"the change of mass alone": 86.4, "the change of the bonds alone": 37.5}, "other_conductivities_W_per_m_K": {"at 200 K": {"pure": 173, "with_defects": 54.7}, "at 400 K": {"pure": 68.4, "with_defects": 31.7}, "at 600 K": {"pure": 39.9, "with_defects": 22.9}, "with boundaries that limit free paths to 20 nm, at 300 K": {"pure": 9.52, "with_defects": 6.77}, "with boundaries that limit free paths to 100 nm, at 300 K": {"pure": 27.6, "with_defects": 13.9}, "with boundaries that limit free paths to 1000 nm, at 300 K": {"pure": 68.7, "with_defects": 25.8}}, "below_which_half_of_the_heat_is_carried_by_relaxation_times_at_300_K": {"frequency_THz": {"pure": 2.5}, "free_path_nm": {"pure": 350}}, "mean_scattering_rates_of_phonons_at_300_K_per_ns": {"0.5 THz": {"by_the_defects": 0.023, "by_their_mass_alone": 0.0011, "by_their_bonds_alone": 0.022, "in_the_pure_crystal": 1.0}, "1 THz": {"by_the_defects": 0.41, "by_their_mass_alone": 0.019, "by_their_bonds_alone": 0.41, "in_the_pure_crystal": 3.3}, "1.5 THz": {"by_the_defects": 2.8, "by_their_mass_alone": 0.11, "by_their_bonds_alone": 3.1, "in_the_pure_crystal": 4.8}, "2 THz": {"by_the_defects": 18, "by_their_mass_alone": 0.43, "by_their_bonds_alone": 30, "in_the_pure_crystal": 7.1}, "3 THz": {"by_the_defects": 75, "by_their_mass_alone": 4.3, "by_their_bonds_alone": 80, "in_the_pure_crystal": 18}, "4 THz": {"by_the_defects": 61, "by_their_mass_alone": 6.9, "by_their_bonds_alone": 68, "in_the_pure_crystal": 54}}}, "lowest_resonance": "none up to 4.5 THz, below which over 90% of the pure crystal's heat is carried", "the_guest's_neighbours": [{"to": "4 As", "distance_Å": 2.46, "stretching_constant_eV_per_Å2": 2.9}], "Al's_neighbours_in_the_pure_crystal": [{"to": "4 As", "distance_Å": 2.46, "stretching_constant_eV_per_Å2": 5.8}], "principal_stiffnesses_against_moving_that_atom_alone_eV_per_Å2": {"Li": [4.2, 4.2, 4.2], "Al in the pure crystal": [10.1, 10.1, 10.1]}}, "HSE06": {"mean_conductivity_at_300_K_without_free_carriers_W_per_m_K": {"pure": 99.6, "1e17 per cm³": 99.3, "1e18 per cm³": 96.8, "1e19 per cm³": 79.2, "1e20 per cm³": 38.9, "1e21 per cm³": 14.0}, "defects_per_cm3_that_lower_it_by": {"a tenth": 4e+18, "half": 5.3e+19}, "with_1e20_defects_per_cm3": {"fall_at_300_K_percent": 61, "added_thermal_resistivity_at_300_K_m_K_per_kW": 16, "conductivity_at_300_K_with_part_of_the_scattering_W_per_m_K": {"the change of mass alone": 86.4, "the change of the bonds alone": 37.0}, "other_conductivities_W_per_m_K": {"at 200 K": {"pure": 173, "with_defects": 53.6}, "at 400 K": {"pure": 68.3, "with_defects": 31.3}, "at 600 K": {"pure": 40.2, "with_defects": 22.8}, "with boundaries that limit free paths to 20 nm, at 300 K": {"pure": 9.58, "with_defects": 6.75}, "with boundaries that limit free paths to 100 nm, at 300 K": {"pure": 27.6, "with_defects": 13.8}, "with boundaries that limit free paths to 1000 nm, at 300 K": {"pure": 68.2, "with_defects": 25.4}}, "below_which_half_of_the_heat_is_carried_by_relaxation_times_at_300_K": {"frequency_THz": {"pure": 2.5}, "free_path_nm": {"pure": 360}}, "mean_scattering_rates_of_phonons_at_300_K_per_ns": {"0.5 THz": {"by_the_defects": 0.025, "by_their_mass_alone": 0.0011, "by_their_bonds_alone": 0.024, "in_the_pure_crystal": 1.1}, "1 THz": {"by_the_defects": 0.45, "by_their_mass_alone": 0.019, "by_their_bonds_alone": 0.45, "in_the_pure_crystal": 3.3}, "1.5 THz": {"by_the_defects": 3.0, "by_their_mass_alone": 0.11, "by_their_bonds_alone": 3.4, "in_the_pure_crystal": 4.5}, "2 THz": {"by_the_defects": 21, "by_their_mass_alone": 0.45, "by_their_bonds_alone": 37, "in_the_pure_crystal": 7.2}, "3 THz": {"by_the_defects": 76, "by_their_mass_alone": 4.6, "by_their_bonds_alone": 79, "in_the_pure_crystal": 19}, "4 THz": {"by_the_defects": 63, "by_their_mass_alone": 7.2, "by_their_bonds_alone": 69, "in_the_pure_crystal": 46}}}, "lowest_resonance": "none up to 4.5 THz, below which over 90% of the pure crystal's heat is carried", "the_guest's_neighbours": [{"to": "4 As", "distance_Å": 2.45, "stretching_constant_eV_per_Å2": 2.9}], "Al's_neighbours_in_the_pure_crystal": [{"to": "4 As", "distance_Å": 2.46, "stretching_constant_eV_per_Å2": 5.9}], "principal_stiffnesses_against_moving_that_atom_alone_eV_per_Å2": {"Li": [4.2, 4.2, 4.2], "Al in the pure crystal": [10.2, 10.2, 10.2]}}, "PBEsol": {"mean_conductivity_at_300_K_without_free_carriers_W_per_m_K": {"pure": 70.6, "1e17 per cm³": 70.5, "1e18 per cm³": 69.1, "1e19 per cm³": 59.1, "1e20 per cm³": 31.4, "1e21 per cm³": 11.6}, "defects_per_cm3_that_lower_it_by": {"a tenth": 5.4e+18, "half": 7.3e+19}, "with_1e20_defects_per_cm3": {"fall_at_300_K_percent": 56, "added_thermal_resistivity_at_300_K_m_K_per_kW": 18, "conductivity_at_300_K_with_part_of_the_scattering_W_per_m_K": {"the change of mass alone": 64.5, "the change of the bonds alone": 30.2}, "other_conductivities_W_per_m_K": {"at 200 K": {"pure": 122, "with_defects": 43.4}, "at 400 K": {"pure": 48.3, "with_defects": 24.9}, "at 600 K": {"pure": 28.2, "with_defects": 17.7}, "with boundaries that limit free paths to 20 nm, at 300 K": {"pure": 8.2, "with_defects": 5.82}, "with boundaries that limit free paths to 100 nm, at 300 K": {"pure": 21.5, "with_defects": 11.3}, "with boundaries that limit free paths to 1000 nm, at 300 K": {"pure": 47.8, "with_defects": 20.2}}, "below_which_half_of_the_heat_is_carried_by_relaxation_times_at_300_K": {"frequency_THz": {"pure": 2.1}, "free_path_nm": {"pure": 310}}, "mean_scattering_rates_of_phonons_at_300_K_per_ns": {"0.5 THz": {"by_the_defects": 0.039, "by_their_mass_alone": 0.0014, "by_their_bonds_alone": 0.038, "in_the_pure_crystal": 1.4}, "1 THz": {"by_the_defects": 0.75, "by_their_mass_alone": 0.025, "by_their_bonds_alone": 0.77, "in_the_pure_crystal": 3.4}, "1.5 THz": {"by_the_defects": 6.6, "by_their_mass_alone": 0.15, "by_their_bonds_alone": 8.5, "in_the_pure_crystal": 5.1}, "2 THz": {"by_the_defects": 71, "by_their_mass_alone": 0.78, "by_their_bonds_alone": 110, "in_the_pure_crystal": 14}, "3 THz": {"by_the_defects": 59, "by_their_mass_alone": 6.9, "by_their_bonds_alone": 63, "in_the_pure_crystal": 35}, "4 THz": {"by_the_defects": 67, "by_their_mass_alone": 9.3, "by_their_bonds_alone": 71, "in_the_pure_crystal": 43}}}, "lowest_resonance": {"frequency_THz": 4.4}, "the_guest's_neighbours": [{"to": "4 As", "distance_Å": 2.43, "stretching_constant_eV_per_Å2": 3.1}], "Al's_neighbours_in_the_pure_crystal": [{"to": "4 As", "distance_Å": 2.46, "stretching_constant_eV_per_Å2": 5.8}], "principal_stiffnesses_against_moving_that_atom_alone_eV_per_Å2": {"Li": [4.2, 4.2, 4.2], "Al in the pure crystal": [9.6, 9.6, 9.6]}}}, "agreement": "At 300 K, 1e20 of these defects per cm³ lower the mean conductivity by 61% in r²SCAN, 61% in HSE06 and 56% in PBEsol. So the methods agree closely on the added resistivity, whose largest value is 1.16 times the smallest. Beside that of the Al that it replaces, the guest's mean stiffness is 58% lower in r²SCAN, 59% lower in HSE06 and 56% lower in PBEsol. In every method the change of the bonds alone scatters more than that of mass. The lowest resonance is at 4.4 THz in PBEsol, but r²SCAN and HSE06 have none in the range that was searched.", "structure": {"host": {"cell_in_Å": {"r²SCAN": {"a": 5.677}, "HSE06": {"a": 5.676}, "PBEsol": {"a": 5.682}}, "sites_in_r²SCAN": [["Al", "4a", 0.0, 0.0, 0.0], ["As", "4c", 0.25, 0.25, 0.25]], "starting_structure": "a measured one from the Crystallography Open Database"}, "the_guest's_place_in_r²SCAN_as_fractions_of_the_cell": [0.001, 0.001, 0.999], "nearby_atoms_in_r²SCAN_in_Å_from_the_guest_with_x_along_a_and_y_in_the_plane_of_a_and_b": [["Li", 0.0, 0.0, 0.0], ["As", 1.41, 1.41, 1.43], ["As", -1.42, -1.42, 1.42], ["As", -1.43, 1.41, -1.41], ["As", 1.41, -1.43, -1.41], ["Al", 2.81, 2.81, 0.06], ["Al", -0.06, 2.81, -2.81], ["Al", 2.81, -0.06, -2.81], ["Al", -2.82, -2.82, 0.06], ["Al", -2.82, 0.05, -2.81], ["Al", 2.81, 0.05, 2.82], ["Al", -0.06, -2.82, 2.82], ["Al", 2.81, -2.82, -0.05], ["Al", 0.05, -2.82, -2.81], ["Al", -2.82, 2.81, -0.05], ["Al", -2.82, -0.06, 2.82], ["Al", 0.05, 2.81, 2.82]]}, "notes": {"on all the methods": ["These values are for this defect alone, spread at random, with no clusters or precipitates. The higher concentrations may be far more than the crystal can dissolve.", "A charged defect comes with free carriers or with other defects that balance its charge, and their own scattering is left out, as is any heat that carriers conduct. For a shallow dopant, the free carriers can scatter more than the dopant does.", "The charge's pull on the ions is included only within the supercell. In 16 tests in r²SCAN, carrying it on to 11 Å by Coulomb's law typically raised the added resistivity by about 10% (from −4 to +21%), so it's probably a little low here, unless other charges screen that pull. The rates at the lowest frequencies typically rose by half, and at most nearly threefold, while some others fell. In 56 more tests it moved the lowest resonance by over 10% in about a tenth, and at most by a factor of two.", "Spin–orbit coupling is left out.", "In r²SCAN, the added resistivity at 1e20 per cm³ changes by 0.93% without the finest mesh of wavevectors, by relaxation times, and by 19% if the second neighbours' own force constants come from the strain alone. So the change in the bonds reaches far, and some of it probably lies beyond the atoms that were moved.", "The pure crystal's own force constants and scattering rates were calculated once beforehand, in 100 core-hours, which the runs below leave out.", "VASP prints its BRMIX warning once in a charged cell's first, rough run, since that starts from neutral atoms' density. That one is harmless."], "on PBEsol": ["Left free, it lost some of the symmetry of r²SCAN's structure in the small supercell, but gained under 1 meV by that. The single k-point lacks that symmetry too and is the likely cause, so it was relaxed again with the symmetry held, and that is the structure used."]}, "run_times": ["r²SCAN relaxation in VASP, 2 runs (64 to 216 atoms): 288 to 683 s each on 32 vCPUs (AMD EPYC, Intel Xeon).", "r²SCAN relaxation in VASP (64 atoms): 54 s on 16 vCPUs (Intel Xeon).", "r²SCAN force constants in VASP (64 atoms): 674 s on 16 vCPUs (Intel Xeon).", "the change in the force constants, and the supercell's stability, 4 runs: 2 s each on 4 vCPUs (AMD EPYC, Intel Xeon).", "r²SCAN force constants in VASP, 2 runs (216 atoms): 1,151 to 1,657 s each on 32 vCPUs (AMD EPYC, Intel Xeon).", "the T-matrix, and the Boltzmann equation in phono3py, 3 runs: 314 to 337 s each on 16 vCPUs (Intel Xeon).", "the scattering's phase shifts, for any resonances, 3 runs: 61 to 97 s each on 16 vCPUs (AMD EPYC).", "HSE06 relaxation in VASP (64 atoms): 282 s on 16 vCPUs (Intel Xeon).", "HSE06 force constants in VASP (64 atoms): 905 s on 16 vCPUs (AMD EPYC).", "PBEsol relaxation in VASP, 2 runs (64 atoms): 66 to 74 s each on 16 vCPUs (AMD EPYC, Intel Xeon).", "PBEsol force constants in VASP (64 atoms): 308 s on 16 vCPUs (AMD EPYC)."]}